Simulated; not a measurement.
{"formula": "Sr2Pt3GaSi4", "space_group": "P-4m2", "property": "optical response and colour of a metal", "method": {"name": "r²SCAN", "program": "dft", "known_error": "In our tests on 21 metals, its reflectance near 633 nm missed the measured one by 4 percentage points in the median, but by 19 to 28 in copper, TiN and AuAl₂, and in an earlier test by 38 in VN."}, "notes": ["The spectrum is that of independent particles, without local fields or spin–orbit coupling. The free electrons' damping isn't calculated, but taken as 0.1 eV. The transitions between bands are smeared by 0.1 eV, and their lifetimes, which would smooth peaks and dips, are left out.", "A reflectance is a flat surface's at normal incidence, and the colour is that of its mirror reflection in daylight. They and ε are means over polarisations. The film is free-standing and has that mean ε, and the sunlight is AM1.5G. The sphere is far smaller than the wavelength, and a value for a range is a mean over photon energy.", "The lowest plasmon is taken as the first energy at which ε₁ rises through zero with an ε₂ under 2, or under 5 if that zero is sharp. The strongest peak of energy loss can lie far higher. Over 8 eV ε₁ often grazes zero, so the plasmon can be many eV wide, and another zero could have counted. Its energy hasn't been tested against measurement."], "values": {"unscreened_plasma_energy_of_free_electrons_eV": 5.13, "least_unscreened_plasma_energy_over_polarisations_eV": 3.22, "polarisation_of_plasmon_and_onset": "across c", "lowest_plasmon_eV": 15.77, "interband_onset_eV": null, "reflectance_percent": {"450 nm": 49, "550 nm": 51, "633 nm": 59, "650 nm": 60}, "permittivity_at_633_nm": {"ε1": -6.3, "ε2": 12}, "interband_ε2": {"0.5 eV": 66, "0.75 eV": 34, "1 eV": 27, "1.25 eV": 22, "1.5 eV": 21, "2 eV": 12, "3 eV": 7.4, "5 eV": 7.7}, "plasmonic_quality_−ε1/ε2_at_633_nm": 0.51, "colour_CIELAB": {"L*": 77, "a*": 1, "b*": 3, "C*": 4}, "sunlight_absorbed_by_an_opaque_piece_percent": 38, "daylight_through_a_10_nm_film_percent": 33, "width_of_hyperbolic_range_eV": 0.0, "absorption_of_a_small_sphere_in_water_um2_per_um3": {"400 to 700 nm": 25, "700 to 1350 nm": 5.7}, "mean_interband_ε2_from_800_to_2500_nm": 30}, "structure": {"cell": {"a": 4.271, "c": 10.139}, "sites": [["Sr", "2g", 0, 0.5, 0.2524], ["Pt", "1a", 0, 0, 0], ["Pt", "2g", 0, 0.5, 0.6188], ["Ga", "1b", 0.5, 0.5, 0], ["Si", "1c", 0.5, 0.5, 0.5], ["Si", "1d", 0, 0, 0.5], ["Si", "2g", 0, 0.5, 0.8617]], "relaxed_in": "r²SCAN", "starting_structure": "a calculated one from the Alexandria database"}, "ground_state": {"method": "r²SCAN", "program": "dft", "energy_above_hull_meV_per_atom": 12, "magnetic_order": "none"}, "notes_on_the_results": {"notes": ["The free electrons' plasma energy is 5.13 eV (5.9 across c and 3.2 along c). The plasmon is given for light polarised across c, where the crystal conducts best. That polarisation's ε₁ first rises through zero at 3.42 eV, but with an ε₂ of 6.6 that is too damped to count as a plasmon. The lowest zero that is sharp, or has little loss, is the plasmon at 15.77 eV.", "Up to 8 eV, the mean ε₂ of the transitions between bands has a local peak of 8.5 at 4.2 eV. For light polarised across c, the ε₂ of the transitions between bands is already over 1 at 0.3 eV, the lowest energy that is looked at, so no onset is given. A clear window, in which it stays under 1 just above the plasmon, is looked for only where the plasmon lies under 5 eV.", "The absorption of a small sphere of it in water has no strong, clear peak between 0.5 and 5 eV, but rises to 53 μm² per μm³ by 5 eV. The sphere's plasmon needs ε₁ near −3.5 and a small ε₂.", "From 6.10 eV to 6.81 eV, ε₁ is negative for one polarisation and positive for another, and that is the widest of several such stretches. But to count as hyperbolic it has to be larger in size than ε₂ in both, and no such range is 0.05 eV wide. Within that stretch it comes nearest at 6.48 eV, where ε is 0.41 + 5.7i across c and −0.92 + 5.0i along c."]}, "run_times": {"this_property": ["r²SCAN single point with independent-particle optics (10 atoms, 294 k-points, 80 empty bands, k·p interpolation between the k-points): 21 min on 4 vCPUs (AMD EPYC)."]}}